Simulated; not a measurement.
{"formula": "C4H5AgN2", "space_group": "P2_1/c", "property": "point defect", "of": {"defect": "H vacancy", "site": ["H", "4e", 0.1595, 0.4795, 0.1054]}, "method": {"name": "DD-RSH-CAM supercell at one k-point, with the atoms held where r²SCAN+rVV10 left them after a search in PBEsol, and corrected for its size", "program": "VASP 6.6.1, with our DFT code for the band gap and the permittivities, and pydefect 0.10.1 for the correction"}, "notes": ["Only the nearest neighbours are listed, so longer bonds may be left out.", "The remaining notes are on the crystal's structure and ground state.", "The gap in r²SCAN+rVV10 is typically 20 to 30% too narrow, by our tests."], "caution": "Some of these results are doubtful; see the notes after them.", "values": {"host_band_gap_eV": 5.85, "stable_charges": [1, 0, -1], "transition_levels": [{"charges": "+1/0", "above_valence_band_eV": 1.13, "below_conduction_band_eV": 4.72}, {"charges": "0/-1", "above_valence_band_eV": 4.07, "below_conduction_band_eV": 1.77}]}, "structure": {"cell": {"a": 7.372, "b": 5.81, "c": 12.807, "beta": 121.6}, "sites": [["Ag", "2a", 0, 0, 0], ["Ag", "2b", 0.5, 0, 0], ["C", "4e", 0.1565, 0.0655, 0.2717], ["C", "4e", 0.2646, 0.5464, 0.8818], ["C", "4e", 0.2666, 0.7368, 0.2443], ["C", "4e", 0.308, 0.5442, 0.1842], ["N", "4e", 0.1581, 0.5724, 0.685], ["N", "4e", 0.3353, 0.746, 0.3643], ["H", "4e", 0.0805, 0.2317, 0.2492], ["H", "4e", 0.1595, 0.4795, 0.1054], ["H", "4e", 0.2975, 0.4918, 0.9704], ["H", "4e", 0.3848, 0.0973, 0.7482], ["H", "4e", 0.4125, 0.598, 0.1517]], "relaxed_in": "r²SCAN+rVV10", "starting_structure": "a measured one from the Crystallography Open Database"}, "ground_state": {"method": "r²SCAN+rVV10", "program": "our DFT code", "energy_above_hull_meV_per_atom": 194, "magnetic_order": "none"}, "notes_on_the_results": {"notes": ["Charges from +3 to −1 were calculated, in a supercell of 96 atoms whose images lie 9.4 Å apart. There, at one mean-value k-point, away from Γ, VASP relaxed ten defect structures with PBEsol, and then, with r²SCAN+rVV10, the best at each charge that the defect held. A relaxation stops, often at its first step in the second functional, once it is predicted to gain under 4 meV more in the first or 8 meV in the second, and that gain is counted. One that runs out of steps may have up to 50 meV left. The size correction (after Kumagai and Oba) uses a static permittivity taken as 3.3 to 3.9 by axis. In our DFT code's perturbation theory with r²SCAN a polar vibration is too near zero in frequency to fix the permittivity, and that vibration is taken as real and very soft. Of three sites it is on the one that is lowest at a charge of +1, by 0.00 and 2.11 eV in PBEsol. Its other charges were started only there, and on another site its levels may differ. Of the five sites that H has, only three were calculated.", "VASP then ran DD-RSH-CAM on three of the defect's structures and on the perfect cell, with the atoms held. Those are the states that were stable in r²SCAN or might become so, and the hybrid hasn't tested any other charge. The valence-band top is the perfect cell's highest level, moved by r²SCAN's step from its k-point to the true top, and the gap of 5.8 eV is DD-RSH-CAM's by our DFT code. DD-RSH-CAM's share of exact exchange falls from 100% at short range to 30% at long range, which is the inverse of the crystal's electronic permittivity, and is half way between at 0.4 Å.", "As the Fermi level rises through the gap, the defect's charge goes from +1 to 0, then −1. (+1/0) lies 1.13 eV above the valence-band top and 4.72 eV below the conduction-band bottom. (0/−1) lies 4.07 eV above the valence-band top and 1.77 eV below the conduction-band bottom.", "Counting from the valence-band top, the study from r²SCAN+rVV10's energies, in HSE06's gap of 4.6 eV, has (+1/0) at 0.52 eV; (0/−1) at 3.27 eV. That puts (+1/0) 4.06 eV and (0/−1) 1.31 eV below HSE06's conduction-band bottom.", "At a charge of +1, its nearest C (at first 1.10 Å away) moves about 0.25 Å outwards. At a charge of 0, with one unpaired electron and 44% of the atoms' spin on one C, one H atom nearby moves 1.0 Å, to lie between two empty sites, and then has 1 C at 1.08 Å. At a charge of −1, its nearest C (at first 1.10 Å away) moves about 0.1 Å inwards.", "At a charge of +1, DD-RSH-CAM leaves a force of 1.2 eV/Å, net of any in the perfect cell, on an atom, so that state might gain up to some tenths of an eV by relaxing.", "The remaining notes are on the crystal's structure and ground state.", "Its volume ends 7% smaller than in the measured structure from which it began. The calculation leaves out thermal and zero-point expansion."], "on_the_method": {"known_error": "This sort of defect wasn't checked systematically, but donors' levels deeper than 0.1 eV were 0.4 eV from measured ones on average, and anion vacancies' 0.2 eV."}}, "run_times": {"this_property": ["Our DFT code, r²SCAN DFPT permittivity and Born charges with their ground state (48 atoms, 18 k-points, further k-points of its own for the field's response): 31 s on 16 vCPUs (AMD EPYC).", "Our DFT code, RPA@r²SCAN dielectric matrix at one q-point with its ground state (48 atoms, 2 k-points, 1,949 empty bands, 150 eV screening cutoff): 1.8 min on 16 vCPUs (AMD EPYC).", "Our DFT code, DD-RSH-CAM single point (48 atoms, 18 k-points): 3.8 min on 16 vCPUs (AMD EPYC).", "Our DFT code, DD-RSH-CAM's screened stand-in single point with band energies (48 atoms, 18 k-points, bands at 3 k-points): 3.7 min on 16 vCPUs (AMD EPYC).", "Our DFT code, r²SCAN single point (48 atoms, 18 k-points): 17 s on 4 vCPUs (AMD EPYC).", "Our DFT code, r²SCAN single point (48 atoms, 90 k-points): 19 s on 16 vCPUs (AMD EPYC).", "Our DFT code, r²SCAN single point with band energies, 2 runs (48 atoms, 18 k-points): 11 s (bands at 26 k-points) and 19 s (bands at 73 k-points) on 16 vCPUs (AMD EPYC).", "Our DFT code, HSE06 single point with band energies (48 atoms, 18 k-points, bands at 3 k-points): 2.9 min on 16 vCPUs (AMD EPYC).", "Our DFT code, r²SCAN single point with band energies (48 atoms, 48 k-points, bands at 4 k-points): 10 s on 16 vCPUs (AMD EPYC).", "Our DFT code, r²SCAN DFPT Γ-point phonons, permittivity and Born charges with their ground state (48 atoms, 18 k-points, further k-points of its own for the field's response): 92 s on 16 vCPUs (AMD EPYC).", "pydefect, finite-size charge corrections, 13 runs: 2 to 3 s each on 4 vCPUs (AMD EPYC), summing to 34 s.", "Its runs, timed or not, include those on the perfect crystal, and the semilocal search for the defect's structures."]}}